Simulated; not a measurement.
{"formula": "Au2In2Sn", "space_group": "Cmcm", "property": "electric field gradients and quadrupole couplings", "method": {"name": "r²SCAN", "program": "dft", "known_error": "These runs use's own PAW data, which differ from the ground state's."}, "notes": ["The gradients are for atoms at rest. Vzz is the tensor's principal value of largest size. A coupling is the size of eQVzz/h, for the isotope's tabulated quadrupole moment Q (Stone, IAEA, INDC(NDS)-0833, 2021). A site's number counts its element's sites in the structure's order.", "Spin–orbit coupling is left out, which can move the gradients at and beside Au, In and Sn. In our tests it moved some heavy elements' by next to nothing, and Bi's in Bi₂Se₃ by over half."], "caution": "Some of these results are doubtful; see the notes after them.", "values": {"sites": {"Au1": {"Vzz_1e21_V_per_m2": -9.06, "asymmetry": 0.88, "Vzz_axis": "along c", "isotope": "197Au", "quadrupole_coupling_size_MHz": 120, "highest_NQR_line_MHz": 67.2}, "Au2": {"Vzz_1e21_V_per_m2": -2.46, "asymmetry": 0.08, "Vzz_axis": "along c", "isotope": "197Au", "quadrupole_coupling_size_MHz": 32.5, "highest_NQR_line_MHz": 16.3}, "In1": {"Vzz_1e21_V_per_m2": 0.82, "asymmetry": 0.94, "isotope": "115In", "quadrupole_coupling_size_MHz": 15.4, "highest_NQR_line_MHz": 2.37}, "In2": {"Vzz_1e21_V_per_m2": 5.39, "asymmetry": 0.72, "isotope": "115In", "quadrupole_coupling_size_MHz": 101, "highest_NQR_line_MHz": 16.0}, "Sn": {"Vzz_1e21_V_per_m2": 2.58, "asymmetry": 0.53}}}, "structure": {"cell": {"a": 4.742, "b": 21.569, "c": 4.761}, "sites": [["Au", "4c", 0, 0.0348, 0.25], ["Au", "4c", 0, 0.3233, 0.25], ["In", "4c", 0, 0.7497, 0.25], ["In", "4c", 0, 0.8992, 0.25], ["Sn", "4c", 0, 0.5998, 0.25]], "relaxed_in": "r²SCAN", "starting_structure": "a calculated one from the Alexandria database"}, "ground_state": {"method": "r²SCAN", "program": "dft", "energy_above_hull_meV_per_atom": 32, "magnetic_order": "none"}, "notes_on_the_results": {"notes": ["At Au2, a coarser mesh of k-points changes the gradient by 7%.", "By Löwdin's projections in the DFT code, Au1's d orbitals hold 9.65 electrons, and dxy + dx²−y² − (dxz + dyz)/2 − dz² is +0.02, with z along the axis of Vzz; Au2's d orbitals hold 9.60 electrons, and dxy + dx²−y² − (dxz + dyz)/2 − dz² is +0.01, with z along the axis of Vzz. These counts move charge from anions to cations, so they compare only between sites with like neighbours, and to about 0.03 electron. A positive imbalance makes Vzz more positive, but uneven p orbitals, which aren't counted, often outweigh it.", "The gradient at Au1 and Au2 is less sure than the known error says. Those of linear gold(I) were 11 to 38% too small, and those of square-planar gold(III) up to 1.9 mm/s off, most of all where the measured one is near zero.", "At In1, In2 and Sn, a coarser mesh of k-points may change the gradient by up to a quarter, or by 0.04 × 10²¹ V/m² where it is small.", "Where the asymmetry is near 1, Vzz's sign and axis say little.", "The remaining notes are on the crystal's structure and ground state.", "The crystal's relaxation began in space group P2_1/m with 10 atoms in the primitive cell, and ended within 0.03 Å of the higher symmetry of space group Cmcm."]}, "run_times": {"this_property": ["r²SCAN single point with electric field gradients (10 atoms, 1,680 k-points): 75 s on 16 vCPUs (Intel Xeon).", "r²SCAN single point with electric field gradients on a coarser k-mesh as a check (10 atoms, 770 k-points): 2.1 min on 4 vCPUs (Intel Xeon).", "r²SCAN single point (10 atoms, 396 k-points): 22 s on 16 vCPUs (AMD EPYC).", "Together these used 34 vCPU-minutes."]}}